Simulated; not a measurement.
{"formula": "Rh5Ge7", "space_group": "I4mm", "property": "plasma frequency and Fermi velocity", "method": {"name": "r²SCAN", "program": "The DFT code and BoltzTraP2 26.3.1", "known_error": "In our tests on 28 metals, its plasma frequencies missed the measured ones by 13% in the median and were mostly too high, most of all in the magnets Fe and FeSn, at 1.7 and 2.6 times the measured."}, "notes": ["BoltzTraP2 interpolated the bands from 265 irreducible k-points. The sums over the Fermi surface are at 300 K, without spin–orbit coupling. The plasma frequency is Drude's, unscreened. All electrons are taken to have one mean free path λ, which isn't calculated. Correlations that make electrons heavier are left out."], "values": {"plasma_frequency_eV": 2.64, "rms_fermi_velocity_1e5_m_per_s": 3.06, "resistivity_times_mean_free_path_1e-16_ohm_m2": 23.1, "lowest_plasma_frequency_eV": 2.6, "highest_plasma_frequency_eV": 2.66, "resistivity_times_mean_free_path_along_best_axis_1e-16_ohm_m2": 22.6, "resistivity_times_mean_free_path_along_worst_axis_1e-16_ohm_m2": 23.4}, "structure": {"cell": {"a": 8.003, "c": 6.069}, "sites": [["Rh", "2a", 0, 0, 0], ["Rh", "8d", 0.2488, 0, 0.3432], ["Ge", "2a", 0, 0, 0.6098], ["Ge", "4b", 0, 0.5, 0.0949], ["Ge", "8c", 0.2145, 0.2145, 0.0146]], "relaxed_in": "r²SCAN", "starting_structure": "a calculated one from the Alexandria database"}, "ground_state": {"method": "r²SCAN", "program": "dft", "energy_above_hull_meV_per_atom": 69, "magnetic_order": "none"}, "notes_on_the_results": {"notes": ["The plasma frequency is 2.66 eV in the ab plane and 2.60 along c, with a root mean square of 2.64. On their own k-mesh, these sums have 0.46 states per eV and atom at the Fermi level.", "The resistivity times λ is 23.4 × 10⁻¹⁶ Ω m² in the ab plane and 22.6 along c, with a harmonic mean of 23.1."]}, "run_times": {"this_property": ["r²SCAN single point with band energies (12 atoms, 256 k-points, bands at 46 k-points): 26 s on 4 vCPUs (AMD EPYC).", "r²SCAN single point with band energies, 4 runs (12 atoms, 256 k-points): from 16 s (bands at 126 k-points) to 36 s (bands at 320 k-points) on 16 vCPUs (AMD EPYC), summing to 1.8 min.", "BoltzTraP2, band interpolation and Boltzmann transport, 3 runs (12 atoms, 4 bands): from 3 s (46 irreducible k-points) to 4 s (265 irreducible k-points) on 4 vCPUs (AMD EPYC), summing to 11 s.", "Together these used 31 vCPU-minutes."]}}